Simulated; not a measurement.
{"formula": "YRhIrGa2", "space_group": "I-4m2", "property": "relaxed structure and formation energy", "method": {"name": "r²SCAN", "program": "dft", "known_error": "On alloys and other crystals with few anions or none in our tests, it missed measured formation enthalpies by 0.05 eV per atom and volumes by 1.5% on average. Its competing phases and elements may have used any of our builds. Put on one zero, their energies agreed within 0.13 meV per atom in nine of ten, but about one magnetic run in fifty ended in another state."}, "notes": ["A learned potential took the relaxation's first steps, and DFT finished it. No distortion of lower symmetry was looked for, except any that an order of spins or orbitals brings, so the crystal may be unstable against one.", "The values with spin–orbit coupling rest on a further run, with no atom moved. All the others leave it out.", "The hull is built from a list of measured and predicted phases of these elements, in the same method. Most of those were relaxed by a learned potential and then loosely by DFT, which in a few left the potential's cell as it was.", "In our tests the cohesive energies of 22 transition metals missed by 0.4 eV per atom on average, and a compound carries its elements' errors in proportion.", "The states at the Fermi level are averaged over about 0.1 eV.", "The formation energy is relative to hcp Y (ferromagnetic in r²SCAN, unlike the real metal; the moments lower that metal by about 40 meV per Y atom), fcc Rh, fcc Ir and α-Ga.", "Our list of phases has no other structure of this formula, so none was compared."], "structure": {"cell": {"a": 4.227, "c": 9.888}, "sites": [["Y", "2a", 0, 0, 0], ["Rh", "2c", 0, 0.5, 0.25], ["Ir", "2d", 0, 0.5, 0.75], ["Ga", "4e", 0, 0, 0.3744]], "relaxed_in": "r²SCAN", "before_relaxation": {"source": "a calculated one from the Alexandria database", "space_group": "I-4m2", "cell": {"a": 4.249, "c": 10.019}, "sites": [["Y", "2a", 0, 0, 0], ["Rh", "2c", 0, 0.5, 0.25], ["Ir", "2d", 0, 0.5, 0.75], ["Ga", "4e", 0, 0, 0.3755]]}}, "values": {"formation_energy_eV_per_atom": -0.845, "energy_above_hull_meV_per_atom": 13, "cohesive_energy_eV_per_atom": 5.32, "band_gap_eV": 0.0, "states_at_fermi_level_per_eV_per_atom": 0.4, "unenhanced_sommerfeld_coefficient_mJ_per_K2_per_mol_of_atoms": 0.95, "density_g_per_cm3": 9.84, "volume_Å3_per_atom": 17.67, "magnetic_order": "none", "formation_energy_with_spin_orbit_eV_per_atom": -0.837, "band_gap_with_spin_orbit_eV": 0.0, "states_at_fermi_level_with_spin_orbit_per_eV_per_atom": 0.41, "dimensions_of_bonding": 3, "is_polar": false, "nearest_neighbours_Å": {"Ir–Ga": 2.45, "Rh–Ga": 2.45, "Y–Ga": 3.24}, "neighbours": {"Y": "8 Ga at 3.24 Å, 4 Rh at 3.25 Å and 4 Ir at 3.25 Å", "Rh": "4 Ga at 2.45 Å, 4 Ir at 2.99 Å and 4 Y at 3.25 Å [distorted cuboctahedron]", "Ir": "4 Ga at 2.45 Å, 4 Rh at 2.99 Å and 4 Y at 3.25 Å [distorted cuboctahedron]", "Ga": "2 Rh at 2.45 Å, 2 Ir at 2.45 Å, 1 Ga at 2.48 Å and 4 Y at 3.24 Å"}, "lowest_mixture_of_other_formulas": [{"formula": "YIrGa", "space_group": "Pnma", "share_of_atoms": 0.6, "formation_energy_eV_per_atom": -0.944, "structure_is_from": "the Materials Project"}, {"formula": "RhGa", "space_group": "Pm-3m", "share_of_atoms": 0.4, "formation_energy_eV_per_atom": -0.727, "structure_is_from": "the Materials Project"}], "energy_above_that_mixture_meV_per_atom": 13}, "notes_on_the_results": {"notes": ["No lower state came from starting with parallel or opposed spins."]}, "run_times": {"relaxation_and_ground_state": ["The learned potential PET-MAD, first guess at the structure, which DFT may not use (5 atoms): 10 s on 4 vCPUs (AMD EPYC).", "r²SCAN single point, 11 runs: from 4 s (5 atoms, 392 k-points, light settings) to 22 s (10 atoms, 216 k-points, spin-polarised, light settings) on 4 vCPUs, summing to 1.9 min.", "r²SCAN single point (10 atoms, 256 k-points, spin-polarised, light settings): 16 s on 16 vCPUs (AMD EPYC).", "r²SCAN relaxation (5 atoms, 432 k-points, 5 steps): 12 s on 4 vCPUs (AMD EPYC).", "r²SCAN single point with band energies (5 atoms, 512 k-points, bands at 210 k-points): 18 s on 4 vCPUs (Intel Xeon).", "r²SCAN single point with density of states (5 atoms, 243 k-points, 1,944-point k-mesh for the density of states): 15 s on 4 vCPUs (AMD EPYC).", "r²SCAN+SOC single point with density of states (5 atoms, 243 k-points, 1,944-point k-mesh for the density of states): 15 s on 16 vCPUs (AMD EPYC).", "Together these used 20 vCPU-minutes."]}}